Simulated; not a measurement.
{"material": "amorphous SiO₂/largely crystalline HfO₂ with an oxide layer of 50% Be and 50% La, at 3.6×10¹⁴ cations/cm²", "family": "thinner and thicker dipole layers between amorphous silica and largely crystalline hafnia", "design": {"dopant": "La", "codopant": "Be", "share": 50, "cations": 4}, "added_cations_1e14_per_cm2": {"Be": 1.81, "La": 1.81}, "method": "Learned potentials made this structure. NEP89 quenched the two films, and PET-MAD relaxed them, and then, with every mass set to 25 u, melted the middle of the stack at 5000 K, held it at 3200 K for 4.5 ps, cooled it to 1400 K in 9 ps and then to 100 K, and relaxed it. r²SCAN at 500 eV (PAW, Γ point, dipole correction) then relaxed it for up to 12 steps, towards 0.12 eV/Å. Atoms tagged 0 stayed where the potentials put them, and those tagged 2 moved as one body. The undoped stacks' and crystalline oxides' values were calculated beforehand in the DFT code, with the same PAW files. A threshold shift is the vacuum step of a blank, which is the same stack with a layer of HfO₂, less this stack's. The blank's layer has as many cations as this one. What HSE06 adds to the blank is taken from a blank with eight. No cell was tested for whether bonds still join the silica to the hafnia.", "check_against_measurements": "At this dose the method failed its check. With La, Al and Y, mean shifts from the blank were 0.165 V off, where predicting no shift gives 0.166, though the three came out in the measured order. From the stack with no layer, which wasn't the check's zero, they were 0.05 V off. The measured values were interpolated or scaled from other doses, and the other elements and quantities are unchecked at this one. No measured shift was compared for Be. Measured with La alone, in other stacks: −55 mV for each 10¹⁴/cm² (Suarez-Segovia et al., IEEE Electron Device Letters), and −0.35 V from a cap of unknown dose (Sato et al., VLSI Symposium 2008).", "limits": "There is no silicon channel, gate metal or fixed charge, and the layer was put at the interface by hand. The potentials have no explicit long-range electrostatics. PET-MAD's energies favour large dipoles more than r²SCAN's do, so it probably exaggerates differences between layers. The slab's free faces can set its gap. The melt's height is fixed by an assumed volume for each oxide, which the added thickness mostly repeats.", "note": "This is one small glass. Its step scatters from glass to glass by 0.6 to 1.2 V, depending on the layer, so only the mean of many is a prediction. A state's shares are as the DFT code divides it among the atoms, and another division would give other shares.", "zero_of_the_shifts": "The blank only adds HfO₂ to HfO₂, which should shift nothing, yet its vacuum step lies 0.21 ± 0.05 V from that of the stack with no layer, for an unknown cause. So the zero of these shifts is unsure by about that much, and those from the blank were mostly more negative than the measured ones.", "threshold_shift_of_all_cells_V": {"mean": -0.301, "standard_error": 0.077, "cells": 127, "mean_from_the_stack_with_no_layer": -0.089}, "r2SCAN": {"vacuum_step_hafnia_less_silica_eV": -1.871, "slab_gap_eV": 4.221, "highest_filled_state_shares": {"O": 0.93, "Si": 0.03, "Hf": 0.0, "Be": 0.0, "La": 0.03}, "lowest_empty_state_shares": {"O": 0.42, "Si": 0.0, "Hf": 0.58, "Be": 0.0, "La": 0.0}, "threshold_shift_V": 0.449, "largest_force_left_eV_per_angstrom": 0.057, "dopants": {"Be": {"effective_coordination_number": 3.48, "oxygen_bond_angstrom": 1.596, "share_of_its_oxygens_on_Si": 0.14, "share_of_its_oxygens_on_Hf": 0.86}, "La": {"effective_coordination_number": 4.2, "oxygen_bond_angstrom": 2.344, "share_of_its_oxygens_on_Si": 0.75, "share_of_its_oxygens_on_Hf": 0.25}}, "Si_O_Si_bridges": 43, "oxygens_on_one_Si": 10, "O_O_bonds": 0}, "HSE06_on_that_structure": {"vacuum_step_hafnia_less_silica_eV": -1.988, "slab_gap_eV": 5.314}, "structure_from_the_learned_potentials": {"cell_angstrom": [10.5, 10.5, 28.0], "elements": "O Si Si Si O O O Si O O O O O O O Si O O Si Si O O Si O O Si O O Si O Si O Si O Si O O O Si O O O O O Si Si O O O Si O O O O Si O O Si O O O O O Si O Si O Si Si Si O O O O Hf O O O Hf Hf O Hf O Hf Hf O O Hf O O O O Hf O O O O Hf Hf O O O Hf O O Hf O O O O Hf O Hf Hf O O Hf Hf Hf O O O O O O O O O Hf O O Hf Hf Hf Hf O O O O Hf O O O O O O O Be O La O La Be", "tags": "000101011001010100111011011100010111100000010000100101010111101011000101121212111112222212121112122222221121222112121211212212111121221211222111111111111", "positions_angstrom": [[7.743, 0.365, 5.809], [9.655, 6.299, 8.428], [7.18, 1.645, 6.684], [8.546, 6.338, 11.346], [1.966, 5.513, 6.011], [2.723, 4.242, 9.827], [10.245, 7.582, 7.643], [2.143, 9.182, 10.595], [0.546, 9.033, 10.951], [6.762, 8.245, 5.615], [7.498, 1.3, 8.262], [9.27, 1.037, 10.058], [8.402, 5.485, 7.777], [5.037, 1.111, 13.442], [0.429, 5.288, 8.35], [10.058, 8.82, 12.236], [3.124, 0.401, 7.036], [3.268, 7.054, 7.774], [3.597, 7.83, 13.012], [1.835, 3.843, 11.086], [5.462, 4.69, 11.851], [9.973, 4.476, 6.058], [5.525, 6.206, 11.339], [4.987, 7.196, 12.525], [5.882, 6.712, 7.602], [2.497, 5.852, 15.294], [7.023, 6.755, 11.05], [7.127, 10.287, 10.408], [1.796, 0.036, 7.906], [5.55, 1.588, 6.485], [4.544, 6.226, 8.36], [2.786, 8.064, 11.592], [3.195, 3.532, 8.452], [9.336, 6.585, 9.948], [2.263, 1.153, 12.06], [0.236, 9.048, 13.691], [7.996, 3.477, 14.91], [1.057, 1.199, 8.8], [6.973, 10.341, 8.811], [4.412, 6.795, 5.475], [4.245, 4.676, 7.978], [9.366, 8.758, 5.624], [4.045, 2.17, 8.561], [4.703, 6.461, 9.945], [7.913, 9.271, 6.204], [8.308, 4.665, 6.38], [7.144, 5.593, 5.576], [2.264, 9.379, 8.951], [2.903, 0.048, 11.085], [2.872, 6.86, 6.196], [5.365, 10.351, 8.453], [8.58, 4.887, 12.023], [7.734, 9.245, 7.853], [2.772, 2.642, 11.743], [6.051, 6.814, 5.99], [0.418, 3.208, 10.404], [7.751, 3.126, 6.354], [8.262, 0.596, 11.269], [9.319, 7.4, 12.309], [3.858, 9.181, 13.905], [2.851, 6.712, 13.967], [1.903, 3.441, 7.44], [2.39, 4.266, 15.34], [0.908, 4.65, 6.917], [1.257, 4.736, 12.247], [3.866, 0.321, 14.177], [0.64, 10.018, 6.934], [0.274, 8.526, 6.443], [4.538, 0.976, 7.603], [0.241, 1.619, 10.126], [1.712, 7.989, 5.806], [8.916, 9.993, 12.26], [8.851, 4.073, 18.57], [2.25, 5.809, 20.703], [9.879, 10.179, 15.028], [10.223, 2.313, 20.497], [3.337, 9.239, 17.025], [2.25, 9.309, 20.706], [4.962, 2.344, 18.42], [4.789, 5.698, 18.232], [2.385, 0.768, 13.596], [10.001, 5.756, 18.41], [8.84, 0.455, 18.539], [3.716, 9.308, 22.104], [6.38, 0.565, 21.002], [7.496, 2.316, 20.704], [4.968, 5.814, 20.519], [6.38, 7.563, 21.002], [3.708, 0.872, 15.703], [5.011, 0.562, 22.476], [0.842, 4.208, 18.816], [7.826, 4.065, 22.52], [9.997, 9.358, 18.369], [6.068, 4.093, 18.861], [8.0, 0.595, 15.201], [7.493, 9.314, 20.707], [6.25, 9.238, 16.968], [3.716, 2.307, 22.104], [8.973, 2.313, 22.084], [10.265, 7.563, 22.451], [7.825, 0.566, 22.519], [10.221, 5.812, 20.497], [3.715, 5.808, 22.101], [4.968, 9.313, 20.52], [0.86, 7.569, 18.758], [2.3, 0.568, 17.083], [2.568, 7.557, 22.52], [0.736, 9.727, 16.612], [2.568, 4.058, 22.519], [5.011, 7.559, 22.477], [1.136, 0.558, 20.985], [8.786, 5.868, 16.766], [2.277, 7.65, 17.334], [1.136, 4.058, 20.982], [0.886, 0.536, 18.833], [2.568, 0.558, 22.525], [7.626, 4.05, 16.911], [8.973, 5.812, 22.084], [10.305, 2.416, 18.37], [3.707, 3.83, 17.746], [10.266, 4.06, 22.452], [6.146, 7.5, 18.823], [10.263, 0.563, 22.452], [5.011, 4.062, 22.478], [8.785, 9.084, 16.621], [4.969, 2.315, 20.521], [6.118, 0.512, 18.864], [1.452, 2.403, 17.049], [4.823, 9.28, 18.427], [3.674, 7.405, 18.754], [2.251, 2.307, 20.706], [7.487, 7.487, 17.265], [1.135, 7.559, 20.982], [8.972, 9.312, 22.084], [7.406, 0.482, 17.123], [7.495, 5.813, 20.705], [6.287, 5.756, 16.857], [3.607, 6.288, 16.498], [7.826, 7.563, 22.519], [6.38, 4.064, 21.003], [10.221, 9.313, 20.497], [1.186, 6.527, 16.06], [8.959, 2.304, 16.867], [6.328, 2.292, 16.933], [0.68, 1.146, 11.661], [8.856, 7.572, 18.712], [10.172, 1.585, 14.612], [2.485, 3.562, 16.706], [3.664, 0.745, 18.52], [6.184, 3.026, 13.137], [7.927, 1.914, 12.115], [9.965, 3.481, 12.995], [8.764, 2.066, 15.278]]}, "structure_after_r2SCAN": {"cell_angstrom": [10.5, 10.5, 28.0], "elements": "O Si Si Si O O O Si O O O O O O O Si O O Si Si O O Si O O Si O O Si O Si O Si O Si O O O Si O O O O O Si Si O O O Si O O O O Si O O Si O O O O O Si O Si O Si Si Si O O O O Hf O O O Hf Hf O Hf O Hf Hf O O Hf O O O O Hf O O O O Hf Hf O O O Hf O O Hf O O O O Hf O Hf Hf O O Hf Hf Hf O O O O O O O O O Hf O O Hf Hf Hf Hf O O O O Hf O O O O O O O Be O La O La Be", "tags": "000101011001010100111011011100010111100000010000100101010111101011000101121212111112222212121112122222221121222112121211212212111121221211222111111111111", "positions_angstrom": [[7.743, 0.365, 5.809], [9.655, 6.299, 8.428], [7.18, 1.645, 6.684], [8.454, 6.378, 11.301], [1.966, 5.513, 6.011], [2.742, 4.217, 9.834], [10.245, 7.582, 7.643], [2.129, 9.212, 10.573], [0.524, 8.999, 10.87], [6.762, 8.245, 5.615], [7.498, 1.3, 8.262], [9.292, 0.96, 10.025], [8.402, 5.485, 7.777], [4.998, 1.113, 13.096], [0.429, 5.288, 8.35], [10.089, 8.768, 12.176], [3.124, 0.401, 7.036], [3.268, 7.054, 7.774], [3.55, 7.861, 12.982], [1.805, 3.883, 11.06], [5.45, 4.653, 11.726], [9.973, 4.476, 6.058], [5.469, 6.196, 11.319], [4.868, 7.044, 12.584], [5.882, 6.712, 7.602], [2.481, 5.846, 15.187], [6.936, 6.849, 11.077], [7.156, 10.243, 10.413], [1.796, 0.036, 7.906], [5.55, 1.588, 6.485], [4.544, 6.226, 8.36], [2.799, 8.112, 11.554], [3.195, 3.532, 8.452], [9.271, 6.62, 9.925], [2.209, 1.173, 12.079], [0.367, 8.979, 13.569], [8.113, 3.564, 14.689], [1.057, 1.199, 8.8], [6.973, 10.341, 8.811], [4.412, 6.795, 5.475], [4.245, 4.676, 7.978], [9.366, 8.758, 5.624], [4.045, 2.17, 8.561], [4.657, 6.49, 9.939], [7.913, 9.271, 6.204], [8.308, 4.665, 6.38], [7.144, 5.593, 5.576], [2.264, 9.379, 8.951], [2.847, 0.099, 11.066], [2.872, 6.86, 6.196], [5.365, 10.351, 8.453], [8.451, 4.911, 11.93], [7.734, 9.245, 7.853], [2.652, 2.692, 11.833], [6.051, 6.814, 5.99], [0.399, 3.204, 10.39], [7.751, 3.126, 6.354], [8.295, 0.563, 11.255], [9.254, 7.405, 12.286], [3.953, 9.203, 13.824], [2.634, 6.9, 13.974], [1.903, 3.441, 7.44], [2.502, 4.275, 15.088], [0.908, 4.65, 6.917], [1.231, 4.883, 12.129], [3.956, 0.349, 14.013], [0.64, 10.018, 6.934], [0.274, 8.526, 6.443], [4.538, 0.976, 7.603], [0.233, 1.607, 10.118], [1.712, 7.989, 5.806], [8.982, 10.005, 12.317], [9.078, 4.216, 18.227], [2.431, 5.917, 20.383], [9.924, 10.278, 14.713], [10.404, 2.422, 20.177], [3.474, 9.34, 16.734], [2.432, 9.417, 20.386], [5.088, 2.433, 18.109], [4.961, 5.797, 17.947], [2.384, 0.712, 13.599], [10.267, 5.892, 17.976], [8.985, 0.532, 18.286], [3.898, 9.416, 21.784], [6.562, 0.673, 20.682], [7.677, 2.424, 20.384], [5.15, 5.922, 20.2], [6.562, 7.671, 20.682], [3.949, 1.002, 15.511], [5.193, 0.67, 22.156], [1.041, 4.294, 18.512], [8.008, 4.173, 22.2], [10.154, 9.47, 18.056], [6.248, 4.19, 18.539], [8.045, 0.733, 14.922], [7.675, 9.423, 20.387], [6.382, 9.352, 16.673], [3.898, 2.416, 21.784], [9.154, 2.421, 21.764], [10.447, 7.672, 22.131], [8.006, 0.674, 22.199], [10.403, 5.92, 20.177], [3.897, 5.916, 21.782], [5.149, 9.422, 20.2], [1.045, 7.728, 18.496], [2.42, 0.651, 16.784], [2.75, 7.666, 22.2], [0.853, 9.841, 16.304], [2.75, 4.166, 22.2], [5.193, 7.668, 22.157], [1.318, 0.666, 20.665], [8.903, 5.964, 16.428], [2.464, 7.748, 17.105], [1.318, 4.166, 20.662], [1.058, 0.627, 18.526], [2.749, 0.666, 22.205], [7.762, 4.166, 16.667], [9.154, 5.92, 21.764], [10.458, 2.532, 18.075], [3.845, 3.923, 17.477], [10.448, 4.168, 22.132], [6.32, 7.596, 18.508], [10.445, 0.671, 22.132], [5.193, 4.17, 22.158], [8.901, 9.228, 16.314], [5.15, 2.423, 20.201], [6.268, 0.628, 18.561], [1.583, 2.483, 16.759], [4.978, 9.417, 18.116], [3.842, 7.535, 18.48], [2.432, 2.415, 20.386], [7.643, 7.59, 16.939], [1.317, 7.667, 20.662], [9.154, 9.421, 21.764], [7.552, 0.6, 16.858], [7.677, 5.922, 20.385], [6.402, 5.861, 16.551], [3.685, 6.322, 16.267], [8.008, 7.671, 22.199], [6.562, 4.172, 20.683], [10.403, 9.421, 20.177], [1.198, 6.328, 16.185], [9.051, 2.362, 16.633], [6.446, 2.4, 16.638], [0.638, 1.132, 11.656], [9.052, 7.658, 18.344], [10.249, 1.689, 14.399], [2.614, 3.628, 16.487], [3.803, 0.828, 18.232], [6.216, 3.03, 13.013], [7.969, 1.912, 12.042], [9.952, 3.613, 12.888], [8.842, 2.143, 15.052]]}, "run_times": ["melt and quench of 2 cells with the learned potential PET-MAD, 64 runs (153 atoms): 1,815 to 4,744 s each on 4 vCPUs (AMD EPYC, Intel Xeon).", "r²SCAN relaxation, 127 runs (153 atoms): 96 to 649 s each on 16 vCPUs (AMD EPYC, Intel Xeon).", "HSE06 single point, 4 runs (153 atoms): 370 to 755 s each on 16 vCPUs (AMD EPYC, Intel Xeon)."]}